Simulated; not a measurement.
{"material": "PdGa on diamond(001)", "family": "contacts to diamond", "design": {"semiconductor": "diamond", "face": "(001)", "contact": "PdGa", "termination": null}, "name": "PdGa on diamond(001)", "semiconductor": "diamond", "semiconductor_face": "(001)", "contact": "PdGa", "contact_structure": "relaxed from COD 8103055", "contact_space_group": "P2_13", "spin": "none, so any magnetic order is left out", "terminating_element": null, "segregated_element": null, "method": "Periodic cells of alternating semiconductor and contact, each with two interfaces and its own orientation of the contact, which takes the strain. The learned potential PET-MAD chose each cell's endings and arrangement. Our DFT code then relaxed all but the semiconductor's middle in r²SCAN (PAW, 480 eV). A barrier joins r²SCAN's Fermi level to the bulk's HSE06 band edges through the electrostatic potential in that middle, with spin–orbit coupling in the valence edge. It and the interface energy are means of the cell's two interfaces. The interface energy is against the bulk semiconductor and the strained contact, whose strain energy is the learned potential's, at the chemical potentials given, which are in the middle of any range that is left free, and against the pure element for any added atoms. That with no reservoir has each cell at the potentials that favour it least, of those that the two crystals allow. A relaxation has settled once its forces are under 0.12 eV/Å and the next step promises under 0.03 eV, or once they are under 0.35 eV/Å and two steps have gained under 0.03 eV.", "check_against_measurements": {"summary": "This method failed its comparison with measurements on such contacts. Against published hole barriers of 38 contacts on bare or terminated diamond, it was 0.62 eV off (root mean square), and 0.31 eV too high on average. The difference between two contacts or terminations was 0.66 eV off, which ties with the 0.67 eV of predicting none. Compounds and interface energies are unchecked. That comparison came before terminated faces were made to keep their order, and a rerun of most of those cases was no better. The calculated gap is 5.30 eV, against a measured 5.47 (as quoted by Baumann and Nemanich, Journal of Applied Physics 83, 2072, 1998). So these values are this method's, and aren't known to be a real contact's.", "properties": {}}, "notes": ["with one cell, the barrier is that of the arrangement found, and another search could give a different one", "every interface is clean and at 0 K; the search lets the outer 3 to 4 Å of each crystal mix, which for a reactive metal can take up most or all of the contact, as that may be only 11 Å thick", "the search is short and can miss the lowest arrangement, and the barriers have no image lowering or band bending", "the k-mesh is shifted to leave out the zone's centre, so states at a band's very edge aren't sampled; a negative barrier means that the Fermi level lies in the band, and its size is rough", "VASP supplied the band edges' small steps from the k-mesh to the true extrema, and the spin–orbit shift"], "electron_barrier_eV": 4.7, "hole_barrier_eV": 0.6, "hse06_band_gap_eV": 5.3, "interface_energy_J_per_m2": 4.16, "interface_energy_with_no_reservoir_J_per_m2": 4.16, "values_are": "means over the cells", "cells_without_a_result": 0, "barrier_standard_error_eV": 0.14, "barrier_standard_error_is": "from the 0.14 eV by which such a contact's cells usually scatter", "chemical_potentials_against_the_elements_eV": {"C": 0.0, "Pd": -0.66, "Ga": -0.66}, "cells": [{"contact_face": "(100)", "contact_strains_percent": [2.7, 2.7], "area_angstrom2": 25.4, "formula": "C88Ga14Pd14", "electron_barrier_eV": 4.7, "hole_barrier_eV": 0.6, "interface_energy_J_per_m2": 4.16, "k_mesh": [6, 6, 1], "largest_force_eV_per_angstrom": 0.309, "relaxation_settled": true, "thickest_mixed_layer_angstrom": 0.0, "contact_atoms": 28, "contact_atoms_over_3.6_angstrom_from_the_semiconductors": 20, "structure_from_the_learned_potential": {"lattice_angstrom": [[5.035, 0.0, 0.0], [0.0, 5.035, 0.0], [1.65, -0.004, 37.03]], "species": ["Ga", "Pd", "Pd", "Pd", "Ga", "Ga", "C", "C", "C", "C", "C", "C", "C", "C", "C", "C", "C", "C", "C", "C", "C", "C", "C", "C", "C", "C", "C", "C", "C", "C", "C", "C", "C", "C", "C", "C", "C", "C", "C", "C", "C", "C", "C", "C", "C", "C", "C", "C", "C", "C", "C", "C", "C", "C", "C", "C", "C", "C", "C", "C", "C", "C", "C", "C", "C", "C", "C", "C", "C", "C", "C", "C", "C", "C", "C", "C", "C", "C", "C", "C", "C", "C", "C", "C", "C", "C", "C", "C", "C", "C", "C", "C", "C", "C", "Ga", "Ga", "Pd", "Pd", "Pd", "Ga", "Ga", "Pd", "Pd", "Ga", "Ga", "Pd", "Pd", "Ga", "Ga", "Pd", "Pd", "Ga", "Ga", "Pd", "Pd", "Ga"], "cartesian_positions_angstrom": [[4.048, 0.552, -13.873], [3.052, 3.115, -13.868], [0.026, 4.03, -12.013], [2.435, 1.014, -11.942], [4.999, 1.622, -11.513], [2.466, 3.435, -11.496], [0.01, 4.264, -9.752], [2.517, 0.78, -9.744], [5.032, 0.822, -9.683], [2.52, 4.219, -9.683], [3.791, 3.875, -8.925], [1.267, 1.161, -8.917], [1.252, 3.872, -8.92], [3.766, 1.161, -8.91], [1.256, 2.514, -8.113], [3.777, 2.521, -8.113], [3.779, -0.005, -7.904], [1.26, -0.001, -7.903], [2.517, 2.52, -7.182], [-0.0, 2.51, -7.184], [2.521, 5.033, -7.062], [-0.003, 0.002, -7.063], [2.518, 1.273, -6.226], [2.52, 3.762, -6.221], [0.0, 1.273, -6.227], [5.034, 3.759, -6.226], [1.258, 1.271, -5.34], [1.258, 3.76, -5.337], [3.778, 1.274, -5.34], [3.777, 3.757, -5.336], [3.776, -0.003, -4.457], [1.26, -0.002, -4.455], [1.26, 2.515, -4.443], [3.777, 2.516, -4.439], [2.518, 2.518, -3.561], [2.518, 0.0, -3.561], [0.0, 2.518, -3.561], [0.0, 0.0, -3.561], [2.518, 3.777, -2.67], [2.518, 1.259, -2.67], [0.0, 3.777, -2.67], [0.0, 1.259, -2.67], [3.777, 1.259, -1.78], [3.777, 3.777, -1.78], [1.259, 1.259, -1.78], [1.259, 3.777, -1.78], [3.777, 2.518, -0.89], [3.777, 5.036, -0.89], [1.259, 2.518, -0.89], [1.259, 5.036, -0.89], [0.0, 0.0, 0.0], [0.0, 2.518, 0.0], [2.518, 0.0, 0.0], [2.518, 2.518, 0.0], [0.0, 1.259, 0.89], [0.0, 3.777, 0.89], [2.518, 1.259, 0.89], [2.518, 3.777, 0.89], [1.259, 3.777, 1.78], [1.259, 1.259, 1.78], [3.777, 3.777, 1.78], [3.777, 1.259, 1.78], [1.259, 0.0, 2.67], [1.259, 2.518, 2.67], [3.777, 0.0, 2.67], [3.777, 2.518, 2.67], [2.518, 2.518, 3.561], [2.518, 0.0, 3.561], [5.036, 2.518, 3.561], [5.036, 0.0, 3.561], [5.038, 3.793, 4.449], [5.036, 1.243, 4.449], [2.516, 1.243, 4.447], [2.519, 3.791, 4.447], [1.26, 3.799, 5.337], [1.257, 1.243, 5.34], [3.776, 1.243, 5.332], [3.779, 3.789, 5.334], [1.254, 2.522, 6.17], [3.777, 2.512, 6.165], [3.78, 5.038, 6.28], [1.256, 5.036, 6.293], [-0.002, 2.518, 7.017], [2.515, 2.517, 7.019], [5.035, 5.04, 7.213], [2.519, 5.038, 7.213], [0.009, 1.358, 8.022], [-0.002, 3.683, 8.018], [2.524, 3.683, 8.019], [2.504, 1.356, 8.027], [3.773, 1.707, 8.783], [1.265, 3.335, 8.788], [3.777, 3.306, 8.843], [1.255, 1.742, 8.857], [3.821, 0.925, 10.599], [1.28, 4.146, 10.617], [3.845, 3.538, 11.048], [1.219, 1.518, 11.126], [3.228, 0.605, 12.97], [2.238, 3.077, 12.978], [0.651, 0.619, 13.595], [4.774, 3.137, 13.747], [2.174, 4.201, 15.241], [3.207, 1.675, 15.296], [4.766, 4.152, 16.099], [0.715, 1.673, 16.15], [3.238, 0.599, 17.589], [2.234, 3.16, 17.65], [0.663, 0.64, 18.485], [4.693, 3.116, 18.544], [2.18, 4.188, 19.984], [3.166, 1.632, 20.035], [4.725, 4.185, 20.838], [0.722, 1.675, 20.893], [3.159, 0.608, 22.385], [2.243, 3.128, 22.542]]}, "structure_relaxed_in_r2scan": {"lattice_angstrom": [[5.035, 0.0, 0.0], [0.0, 5.035, 0.0], [1.623, 0.012, 37.042]], "species": ["Ga", "Pd", "Pd", "Pd", "Ga", "Ga", "C", "C", "C", "C", "C", "C", "C", "C", "C", "C", "C", "C", "C", "C", "C", "C", "C", "C", "C", "C", "C", "C", "C", "C", "C", "C", "C", "C", "C", "C", "C", "C", "C", "C", "C", "C", "C", "C", "C", "C", "C", "C", "C", "C", "C", "C", "C", "C", "C", "C", "C", "C", "C", "C", "C", "C", "C", "C", "C", "C", "C", "C", "C", "C", "C", "C", "C", "C", "C", "C", "C", "C", "C", "C", "C", "C", "C", "C", "C", "C", "C", "C", "C", "C", "C", "C", "C", "C", "Ga", "Ga", "Pd", "Pd", "Pd", "Ga", "Ga", "Pd", "Pd", "Ga", "Ga", "Pd", "Pd", "Ga", "Ga", "Pd", "Pd", "Ga", "Ga", "Pd", "Pd", "Ga"], "cartesian_positions_angstrom": [[4.083, 0.529, -13.878], [3.075, 3.077, -13.855], [0.041, 4.115, -11.996], [2.457, 0.99, -11.925], [5.014, 1.702, -11.485], [2.474, 3.403, -11.479], [0.002, 4.247, -9.73], [2.511, 0.786, -9.723], [5.026, 0.824, -9.687], [2.521, 4.216, -9.683], [3.783, 3.869, -8.912], [1.258, 1.174, -8.914], [1.253, 3.867, -8.918], [3.766, 1.177, -8.909], [1.256, 2.522, -8.105], [3.781, 2.523, -8.101], [3.778, 0.006, -7.906], [1.256, -0.0, -7.91], [2.518, 2.519, -7.18], [0.002, 2.513, -7.175], [2.517, 5.034, -7.066], [-0.0, 0.006, -7.062], [2.52, 1.274, -6.23], [2.518, 3.762, -6.231], [0.001, 1.275, -6.224], [5.039, 3.762, -6.231], [1.261, 1.273, -5.337], [1.262, 3.764, -5.339], [3.777, 1.267, -5.338], [3.777, 3.76, -5.343], [3.776, -0.007, -4.453], [1.259, -0.001, -4.453], [1.259, 2.52, -4.444], [3.777, 2.516, -4.446], [2.518, 2.518, -3.561], [2.518, 0.0, -3.561], [0.0, 2.518, -3.561], [0.0, 0.0, -3.561], [2.518, 3.777, -2.67], [2.518, 1.259, -2.67], [0.0, 3.777, -2.67], [0.0, 1.259, -2.67], [3.777, 1.259, -1.78], [3.777, 3.777, -1.78], [1.259, 1.259, -1.78], [1.259, 3.777, -1.78], [3.777, 2.518, -0.89], [3.777, 5.036, -0.89], [1.259, 2.518, -0.89], [1.259, 5.036, -0.89], [0.0, 0.0, 0.0], [0.0, 2.518, 0.0], [2.518, 0.0, 0.0], [2.518, 2.518, 0.0], [0.0, 1.259, 0.89], [0.0, 3.777, 0.89], [2.518, 1.259, 0.89], [2.518, 3.777, 0.89], [1.259, 3.777, 1.78], [1.259, 1.259, 1.78], [3.777, 3.777, 1.78], [3.777, 1.259, 1.78], [1.259, 0.0, 2.67], [1.259, 2.518, 2.67], [3.777, 0.0, 2.67], [3.777, 2.518, 2.67], [2.518, 2.518, 3.561], [2.518, 0.0, 3.561], [5.036, 2.518, 3.561], [5.036, 0.0, 3.561], [5.039, 3.789, 4.451], [5.034, 1.246, 4.449], [2.511, 1.247, 4.45], [2.517, 3.788, 4.452], [1.259, 3.792, 5.343], [1.253, 1.246, 5.344], [3.774, 1.244, 5.334], [3.779, 3.798, 5.339], [1.262, 2.521, 6.182], [3.776, 2.515, 6.17], [3.774, 5.044, 6.288], [1.253, 5.035, 6.29], [-0.001, 2.52, 7.022], [2.521, 2.519, 7.03], [5.032, 5.037, 7.218], [2.513, 5.037, 7.217], [0.005, 1.349, 8.026], [0.0, 3.691, 8.027], [2.525, 3.692, 8.03], [2.511, 1.346, 8.03], [3.774, 1.701, 8.792], [1.265, 3.347, 8.807], [3.782, 3.307, 8.839], [1.256, 1.735, 8.838], [3.822, 0.892, 10.591], [1.281, 4.227, 10.602], [3.839, 3.514, 11.04], [1.22, 1.604, 11.111], [3.228, 0.57, 12.969], [2.218, 3.056, 12.994], [0.642, 0.621, 13.611], [4.718, 3.098, 13.782], [2.131, 4.212, 15.227], [3.206, 1.652, 15.325], [4.748, 4.138, 16.104], [0.74, 1.701, 16.17], [3.261, 0.564, 17.59], [2.226, 3.181, 17.673], [0.666, 0.663, 18.484], [4.668, 3.082, 18.568], [2.152, 4.219, 19.988], [3.18, 1.621, 20.054], [4.722, 4.171, 20.833], [0.761, 1.694, 20.93], [3.208, 0.58, 22.376], [2.249, 3.14, 22.547]]}}], "run_times": ["structure search with the learned potential PET-MAD (116 atoms): 401 s on 16 vCPUs (AMD EPYC).", "r²SCAN relaxation in our DFT code (116 atoms): 572 s on 16 vCPUs (Intel Xeon).", "r²SCAN single point in our DFT code (116 atoms): 328 s on 16 vCPUs (Intel Xeon)."]}